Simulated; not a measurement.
{"formula": "ErIrGe", "space_group": "Pnma", "property": "orbital make-up of the electronic states", "method": {"name": "r²SCAN, with Löwdin's projections of the states", "program": "our DFT code", "known_error": "In our tests on 61 crystals, our DFT code and VASP agreed within 0.05 eV on a centre and 1 point on a share nine times in ten, but another choice of orbitals often changes a share by 10 to 60% of itself, and typically moves a centre by 0.1 eV, or by 0.3 for an early metal's d and 0.7 for a metal's p."}, "notes": ["Our DFT code projects the states on free atoms' orbitals, made orthogonal by Löwdin's method, and our own script averages over energy, so counts and shares are approximate.", "A shell's centre is the mean energy of the middle 80% of its filled states, over all its element's atoms, and its marks are the means around their 10% and 90% points. Its count includes its share of the bonds, so a formally empty shell has one too.", "Energies are from the Fermi level, and states are counted down to −12 eV, or −17 for Er 5d, Ge 4s and Ge 4p. A shell may have gaps between its marks, so its centre is a mean and needn't be a level. Weight in a distant band can pull a mark far out, and the centre too.", "Densities of states are of both spins, and are converged to about 5%, except beside narrow peaks and in dips. Those at the Fermi level are averaged over about 0.1 eV, so beside a steep edge they take in its tail.", "The rest of the states lies in shells that aren't named, such as most elements' outer s, or in no orbital, as between the atoms. Most metals' empty p shells aren't projected on, so their neighbours' counts and shares take in part of that weight.", "The d shell of Er is wide enough to take in part of the neighbours' states, so its weight in the filled states and at the Fermi level can be too high.", "These states are calculated without spin–orbit coupling, which would split Ir 5d.", "The remaining notes are on the crystal's structure and ground state.", "Er is calculated as trivalent, with its 4f electrons held in the core, so their moment and levels are left out. Its PAW file is pslibrary's, regenerated with an added f projector that was set by agreement with VASP.", "The ground state's values with spin–orbit coupling are our DFT code's without it, plus the changes that VASP finds in r²SCAN, since our DFT code can't add it with our PAW files that hold 4f electrons in the core."], "values": {"filled_shells": {"Er 5d": {"electrons_per_atom": 2.2, "centre_eV": -2.88, "lower_mark_eV": -7.9, "upper_mark_eV": -0.5}, "Ir 5d": {"electrons_per_atom": 8.0, "centre_eV": -2.97, "lower_mark_eV": -4.9, "upper_mark_eV": -1.3}, "Ge 4s": {"electrons_per_atom": 1.3, "centre_eV": -9.56, "lower_mark_eV": -10.6, "upper_mark_eV": -4.8}, "Ge 4p": {"electrons_per_atom": 2.9, "centre_eV": -3.72, "lower_mark_eV": -5.8, "upper_mark_eV": -0.8}}, "states_at_the_fermi_level_per_eV_per_atom": 0.3, "mean_states_per_eV_per_atom_in_ranges_from_the_fermi_level": {"−1.5 to 0 eV": 0.55, "−0.3 to 0 eV": 0.34, "0 to 0.3 eV": 0.29, "0 to 1.5 eV": 0.43}, "shares_at_the_fermi_level_percent": {"Er 5d": 35, "Ir 5d": 32, "Ge 4p": 21, "Ge 4s": 3, "the rest": 8}, "states_at_the_fermi_level_per_eV_per_atom_of_its_element": {"Er 5d": 0.32, "Ir 5d": 0.29, "Ge 4s": 0.026, "Ge 4p": 0.19}}, "structure": {"cell": {"a": 6.787, "b": 4.258, "c": 7.554}, "sites": [["Er", "4c", 0.006, 0.25, 0.1921], ["Ir", "4c", 0.1603, 0.25, 0.5637], ["Ge", "4c", 0.2908, 0.25, 0.888]], "relaxed_in": "r²SCAN", "starting_structure": "a calculated one from the Materials Project"}, "ground_state": {"method": "r²SCAN", "program": "our DFT code", "energy_above_hull_meV_per_atom": 0, "magnetic_order_without_4f_moments": "none"}, "notes_on_the_results": {"notes": ["Within 1.5 eV of the Fermi level the density of states, per eV and atom and averaged over about 0.1 eV, is highest (0.79) at −0.90 eV. Within 1.5 eV of the Fermi level it is lowest (0.28) at +0.25 eV."]}, "run_times": {"this_property": ["Our DFT code, r²SCAN single point with density of states (12 atoms, 240 k-points, 1,440-point k-mesh for the density of states): 40 s on 16 vCPUs (AMD EPYC)."]}}